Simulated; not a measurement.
{"formula": "Bi12GeO20", "space_group": "I23", "property": "electronic permittivity and Born charges", "method": {"name": "HSE06 perturbation theory, with the ions held, on the structure from r²SCAN", "program": "dft", "known_error": "In our tests of HSE06 on 19 crystals without moments, the electronic permittivity was typically 2% from the measured one, and at worst 35% too low."}, "notes": ["The indices and the reflectance, at normal incidence, hold well below the gap and above the vibrations, and the polarisability is by Clausius and Mossotti's relation.", "Tensors have x along a and y in the plane of a and b, and a Born tensor is that of the atom at its site's listed position, with a row for each direction of the field. An element's sites are numbered in the structure's order.", "The structure's stability wasn't tested in HSE06.", "The values leave out spin–orbit coupling.", "The remaining notes are on the crystal's structure and ground state.", "With spin–orbit coupling a gap in r²SCAN is usually too narrow, so it needn't be nearer the real one than the gap without."], "caution": "The crystal's structure or ground state is in some doubt; see the notes after the results.", "values": {"electronic_permittivity": 5.36, "refractive_index": 2.32, "principal_refractive_indices": [2.316, 2.316, 2.316], "birefringence": 0.0, "reflectance_below_the_gap": 0.158, "electronic_polarisability_Å3_per_formula_unit": 74.9, "electronic_permittivity_tensor": [[5.36, 0, 0], [0, 5.36, 0], [0, 0, 5.36]], "born_charges_e": [{"site": "Bi", "mean": 4.28, "tensor": [[4.41, -0.05, -0.06], [-0.02, 3.49, -0.23], [0.03, -0.59, 4.94]]}, {"site": "Ge", "mean": 3.28}, {"site": "O1", "mean": -2.64, "tensor": [[-2.64, -0.11, 0.03], [0.03, -2.64, -0.11], [-0.11, 0.03, -2.64]]}, {"site": "O2", "mean": -2.84, "tensor": [[-2.84, 0.68, 0.9], [0.9, -2.84, 0.68], [0.68, 0.9, -2.84]]}, {"site": "O3", "mean": -2.73, "tensor": [[-3.0, -0.93, -0.19], [-0.42, -3.59, -0.15], [-0.1, -0.09, -1.59]]}]}, "measured": ["Measured: refractive index 2.55 (body-centred cubic, at 510 nm, 298 K).", "Measured: refractive index 2.54 (single crystal, at 660 nm)."], "structure": {"cell": {"a": 10.191}, "sites": [["Bi", "24f", 0.0165, 0.1762, 0.6813], ["Ge", "2a", 0, 0, 0], ["O", "8c", 0.1003, 0.1003, 0.1003], ["O", "8c", 0.3049, 0.3049, 0.3049], ["O", "24f", 0.0127, 0.3663, 0.2515]], "relaxed_in": "r²SCAN", "starting_structure": "a measured one from the Crystallography Open Database"}, "ground_state": {"method": "r²SCAN", "program": "dft", "energy_above_hull_meV_per_atom": 0, "magnetic_order": "none"}, "notes_on_the_results": {"notes": ["The remaining notes are on the crystal's structure and ground state.", "The ground state's band edges weren't searched for again with spin–orbit coupling, so its gap with that may be too wide.", "Without spin–orbit coupling, a wide gap in r²SCAN of an oxide of Bi is typically within about 10% of the measured edge of absorption."]}, "run_times": {"this_property": ["HSE06 single point (33 atoms, 2×2×2 k-mesh): 45 s on 16 vCPUs (AMD EPYC).", "HSE06 DFPT permittivity and Born charges with their ground state, 2 runs (33 atoms): 7.5 min (2×2×2 k-mesh) and 96 min (3×3×3 k-mesh) on 16 vCPUs.", "r²SCAN DFPT permittivity and Born charges with their ground state, 2 runs (33 atoms): 40 s (2×2×2 k-mesh) and 6.4 min (3×3×3 k-mesh, 4×4×4 k-mesh for the field's response in a reduced basis) on 16 vCPUs.", "Together these used 30 vCPU-hours."]}}